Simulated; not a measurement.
{"formula": "Sc2Au2Ga", "space_group": "P4/mbm", "property": "optical response and colour of a metal", "method": {"name": "r²SCAN", "program": "dft", "known_error": "In our tests on 21 metals, its reflectance near 633 nm missed the measured one by 4 percentage points in the median, but by 19 to 28 in copper, TiN and AuAl₂, and in an earlier test by 38 in VN."}, "notes": ["The spectrum is that of independent particles, without local fields or spin–orbit coupling. The free electrons' damping isn't calculated, but taken as 0.1 eV. The transitions between bands are smeared by 0.1 eV, and their lifetimes, which would smooth peaks and dips, are left out.", "A reflectance is a flat surface's at normal incidence, and the colour is that of its mirror reflection in daylight. They and ε are means over polarisations. The film is free-standing and has that mean ε, and the sunlight is AM1.5G. The sphere is far smaller than the wavelength, and a value for a range is a mean over photon energy.", "r²SCAN puts the filled d bands of Au too high, so any transitions from them begin too low, in a true metal by some tenths of an eV.", "The lowest plasmon is taken as the first energy at which ε₁ rises through zero with an ε₂ under 2, or under 5 if that zero is sharp. The strongest peak of energy loss can lie far higher. Over 8 eV ε₁ often grazes zero, so the plasmon can be many eV wide, and another zero could have counted. Its energy hasn't been tested against measurement."], "values": {"unscreened_plasma_energy_of_free_electrons_eV": 4.23, "least_unscreened_plasma_energy_over_polarisations_eV": 3.07, "polarisation_of_plasmon_and_onset": "along c", "lowest_plasmon_eV": 12.6, "interband_onset_eV": null, "reflectance_percent": {"450 nm": 57, "550 nm": 53, "633 nm": 55, "650 nm": 57}, "permittivity_at_633_nm": {"ε1": -1.8, "ε2": 18}, "interband_ε2": {"0.5 eV": 54, "0.75 eV": 47, "1 eV": 43, "1.25 eV": 29, "1.5 eV": 22, "2 eV": 18, "3 eV": 13, "5 eV": 5.3}, "plasmonic_quality_−ε1/ε2_at_633_nm": 0.1, "colour_CIELAB": {"L*": 78, "a*": 2, "b*": -2, "C*": 3}, "sunlight_absorbed_by_an_opaque_piece_percent": 37, "daylight_through_a_10_nm_film_percent": 24, "width_of_hyperbolic_range_eV": 0.0, "absorption_of_a_small_sphere_in_water_um2_per_um3": {"400 to 700 nm": 16, "700 to 1350 nm": 4.3}, "mean_interband_ε2_from_800_to_2500_nm": 39}, "structure": {"cell": {"a": 7.451, "c": 3.493}, "sites": [["Sc", "4g", 0.1675, 0.6675, 0], ["Au", "4h", 0.3668, 0.8668, 0.5], ["Ga", "2b", 0, 0, 0.5]], "relaxed_in": "r²SCAN", "starting_structure": "a calculated one from the Alexandria database"}, "ground_state": {"method": "r²SCAN", "program": "dft", "energy_above_hull_meV_per_atom": 86, "magnetic_order": "none"}, "notes_on_the_results": {"notes": ["The free electrons' plasma energy is 4.23 eV (3.1 across c and 5.9 along c). The plasmon is given for light polarised along c, where the crystal conducts best. That polarisation's ε₁ first rises through zero at 2.52 eV, but with an ε₂ of 13 that is too damped to count as a plasmon. The lowest zero that is sharp, or has little loss, is the plasmon at 12.60 eV.", "Up to 8 eV, the mean ε₂ of the transitions between bands has a local peak of 7.2 at 5.8 eV. For light polarised along c, the ε₂ of the transitions between bands is already over 1 at 0.3 eV, the lowest energy that is looked at, so no onset is given. A clear window, in which it stays under 1 just above the plasmon, is looked for only where the plasmon lies under 5 eV.", "Between 0.5 and 5 eV, a small sphere of it in water absorbs with its most prominent peak at 4.49 eV, where its cross-section for each volume is 84 μm² per μm³ and ε is −2.5 + 4.4i. The sphere's plasmon needs ε₁ near −3.5 and a small ε₂.", "From 6.56 eV to 7.25 eV, ε₁ is negative for one polarisation and positive for another, and that is the widest of several such stretches. But to count as hyperbolic it has to be larger in size than ε₂ in both, and no such range is 0.05 eV wide. Within that stretch it comes nearest at 6.88 eV, where ε is −2.6 + 5.4i across c and 0.81 + 4.8i along c."]}, "run_times": {"this_property": ["r²SCAN single point with independent-particle optics (10 atoms, 288 k-points, 144-point k-mesh for the optics, 153 bands, k·p interpolation between the k-points): 2.1 min on 4 vCPUs (Intel Xeon)."]}}